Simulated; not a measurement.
{"formula": "KNaHfTe3", "space_group": "C2/m", "property": "relaxed structure and formation energy", "method": {"name": "r²SCAN+rVV10", "program": "dft"}, "notes": ["A learned potential took the relaxation's first steps, and DFT finished it. No distortion of lower symmetry was looked for, except any that an order of spins or orbitals brings, so the crystal may be unstable against one.", "The values with spin–orbit coupling rest on a further run, with no atom moved. All the others leave it out.", "The hull is built from a list of measured and predicted phases of these elements, in the same method. Most of those were relaxed by a learned potential and then loosely by DFT, which in a few left the potential's cell as it was.", "In our tests the cohesive energies of 22 transition metals missed by 0.4 eV per atom on average, and a compound carries its elements' errors in proportion.", "A label such as Na1 counts that element's sites, in the structure's order.", "The formation energy is relative to bcc K, bcc Na, hcp Hf and trigonal Te.", "Our list of phases has no other structure of this formula, so none was compared.", "The gap in r²SCAN+rVV10 is typically 20 to 30% too narrow, by our tests.", "With spin–orbit coupling a gap in r²SCAN+rVV10 is usually too narrow, so it needn't be nearer the real one than the gap without."], "values": {"formation_energy_eV_per_atom": -1.138, "energy_above_hull_meV_per_atom": 5, "cohesive_energy_eV_per_atom": 3.85, "band_gap_eV": 1.3, "gap_is_direct": false, "least_direct_gap_eV": 1.56, "density_g_per_cm3": 5.42, "volume_Å3_per_atom": 31.83, "magnetic_order": "none", "formation_energy_with_spin_orbit_eV_per_atom": -1.132, "band_gap_with_spin_orbit_eV": 1.01, "least_direct_gap_with_spin_orbit_eV": 1.27, "dimensions_of_bonding": 3, "is_polar": false, "nearest_neighbours_Å": {"Hf–Te": 2.9, "Na–Te": 3.13, "K–Te": 3.37}, "neighbours": {"K": "6 Te (2 at 3.37, 2 at 3.42 and 2 at 3.44 Å) [KTe₆ octahedron, angles 76 to 109°]", "Na1": "6 Te (2 at 3.13 and 4 at 3.45 Å) [NaTe₆ octahedron, uneven bonds, angles 77 to 103°]", "Na2": "6 Te (4 at 3.14 and 2 at 3.25 Å) [NaTe₆ octahedron, angles 83 to 97°]", "Hf": "6 Te (2 at 2.90, 2 at 2.91 and 2 at 2.92 Å) [HfTe₆ octahedron, angles 82 to 95°]", "Te1": "2 Hf at 2.92 Å, 2 Na at 3.13 and 3.25 Å and 2 K at 3.42 Å", "Te2": "2 Hf at 2.90 and 2.91 Å, 2 Na at 3.14 and 3.45 Å and 2 K at 3.37 and 3.44 Å"}, "shortest_distances_of_other_pairs_Å": {"K–K": 3.99}, "lowest_mixture_of_other_formulas": [{"formula": "K3NaHf2Te6", "space_group": "C2/m", "share_of_atoms": 0.667, "formation_energy_eV_per_atom": -1.17, "structure_is_from": "OQMD"}, {"formula": "Na2HfTe3", "space_group": "C2/m", "share_of_atoms": 0.333, "formation_energy_eV_per_atom": -1.092, "structure_is_from": "Alexandria"}], "energy_above_that_mixture_meV_per_atom": 5}, "structure": {"cell": {"a": 7.565, "b": 12.928, "c": 8.162, "beta": 106.84}, "sites": [["K", "4g", 0, 0.3455, 0], ["Na", "2a", 0, 0, 0], ["Na", "2d", 0, 0.5, 0.5], ["Hf", "4h", 0, 0.1701, 0.5], ["Te", "4i", 0.1958, 0, 0.7113], ["Te", "8j", 0.2485, 0.3226, 0.7088]], "relaxed_in": "r²SCAN+rVV10", "before_relaxation": {"source": "a calculated one from the Open Quantum Materials Database", "space_group": "C2/m", "cell": {"a": 7.627, "b": 13.039, "c": 8.269, "beta": 106.73}, "sites": [["K", "4g", 0, 0.3469, 0], ["Na", "2a", 0, 0, 0], ["Na", "2d", 0, 0.5, 0.5], ["Hf", "4h", 0, 0.1708, 0.5], ["Te", "4i", 0.1906, 0, 0.7092], ["Te", "8j", 0.2492, 0.3212, 0.7067]]}}, "notes_on_the_results": {"notes": ["Through its 6 Te, Na1 shares edges with 2 Na and 4 Hf, and corners with 2 Na (Na–Te–Na 164°) and 4 Hf. Through its 6 Te, Na2 shares edges with 2 Na and 6 Hf, and corners with 2 Na (Na–Te–Na 164°). Through its 6 Te, Hf shares edges with 5 Na and 3 Hf, and corners with 2 Na. That count leaves out K.", "The relaxed crystal is itself among the listed phases, one from OQMD.", "No moments survive from a start with parallel spins.", "The band gap is indirect, from Γ to a point near k = (0.54, 0.02, −0.31). The least direct gap lies at Γ. Here k is in the reciprocal axes of the conventional cell."], "on_the_method": {"known_error": "On compounds with a large volume per atom in our tests, it missed measured formation enthalpies by 0.06 eV per atom and volumes by 1.7% on average. Its competing phases and elements may have used any of our builds. Put on one zero, their energies agreed within 0.13 meV per atom in nine of ten, but about one magnetic run in fifty ended in another state."}}, "run_times": {"relaxation_and_ground_state": ["The learned potential PET-MAD, first guess at the structure, which DFT may not use (12 atoms): 10 s on 4 vCPUs (AMD EPYC).", "r²SCAN+rVV10 single point, 2 runs (12 atoms, 3×3×3 k-mesh): 14 s and 27 s (spin-polarised) on 4 vCPUs (Intel Xeon).", "r²SCAN+rVV10 single point (12 atoms, 96 k-points): 13 s on 16 vCPUs (Intel Xeon).", "r²SCAN+rVV10 relaxation (12 atoms, 3×3×3 k-mesh, 4 steps): 15 s on 16 vCPUs (Intel Xeon).", "r²SCAN+rVV10 single point with band energies, 3 runs (12 atoms, 3×3×3 k-mesh): from 9 s (bands at 34 k-points) to 18 s (bands at 55 k-points) on 16 vCPUs (Intel Xeon), summing to 43 s.", "r²SCAN+rVV10+SOC single point with band energies, 2 runs (12 atoms, 3×3×3 k-mesh): 19 s (bands at 11 k-points) and 23 s (with a search for the band edges over many further k-points) on 16 vCPUs (Intel Xeon).", "Together these used 34 vCPU-minutes."]}}